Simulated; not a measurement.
{"material": "amorphous SiO₂/largely crystalline HfO₂ with an oxide layer of 50% Hg and 50% Lu", "family": "dipole layers between amorphous silica and largely crystalline hafnia", "design": {"dopant": "Lu", "codopant": "Hg", "share": 50}, "added_cations_1e14_per_cm2": {"Hg": 3.63, "Lu": 3.63}, "method": "Learned potentials made this structure. NEP89 quenched the two films, and PET-MAD relaxed them, and then, with every mass set to 25 u, melted the middle of the stack at 5000 K, held it at 3200 K for 4.5 ps, cooled it to 1400 K in 9 ps and then to 100 K, and relaxed it. r²SCAN at 500 eV (PAW, Γ point, dipole correction) then relaxed it for up to 12 steps, towards 0.12 eV/Å. Atoms tagged 0 stayed where the potentials put them, and those tagged 2 moved as one body. The undoped stacks' and crystalline oxides' values were calculated beforehand in the DFT code, with the same PAW files. A threshold shift is the vacuum step of a blank, which is the same stack with a layer of HfO₂, less this stack's.", "check_against_measurements": "This method missed its check: for six elements, differences between mean shifts were 0.32 V off, where 0.25 was allowed and predicting no change gives 0.44. That supports a large change's direction, and not its size. The other quantities are unchecked. No measured shift was compared for Hg. No measured shift was compared for Lu.", "limits": "There is no silicon channel, gate metal or fixed charge, and the layer was put at the interface by hand. The potentials have no explicit long-range electrostatics. PET-MAD's energies favour large dipoles more than r²SCAN's do, so it probably exaggerates differences between layers. The slab's free faces can set its gap. The melt's height is fixed by an assumed volume for each oxide, which the added thickness mostly repeats.", "note": "This is one small glass. Its step scatters from glass to glass by 0.6 to 1.2 V, depending on the layer, so only the mean of many is a prediction. A state's shares are as the DFT code divides it among the atoms, and another division would give other shares.", "zero_of_the_shifts": "The blank only adds HfO₂ to HfO₂, which should shift nothing, yet its vacuum step lies 0.26 ± 0.05 V from that of the stack with no layer, for an unknown cause. So the zero of these shifts is unsure by about that much, and those from the blank were mostly more negative than the measured ones.", "r2SCAN": {"vacuum_step_hafnia_less_silica_eV": -0.779, "slab_gap_eV": 3.244, "highest_filled_state_shares": {"O": 0.94, "Si": 0.0, "Hf": 0.04, "Hg": 0.01, "Lu": 0.02}, "lowest_empty_state_shares": {"O": 0.55, "Si": 0.04, "Hf": 0.04, "Hg": 0.36, "Lu": 0.01}, "threshold_shift_V": -1.043, "largest_force_left_eV_per_angstrom": 0.081, "dopants": {"Hg": {"effective_coordination_number": 2.05, "oxygen_bond_angstrom": 2.004, "share_of_its_oxygens_on_Si": 0.5, "share_of_its_oxygens_on_Hf": 0.62}, "Lu": {"effective_coordination_number": 5.64, "oxygen_bond_angstrom": 2.23, "share_of_its_oxygens_on_Si": 0.05, "share_of_its_oxygens_on_Hf": 0.95}}, "Si_O_Si_bridges": 44, "oxygens_on_one_Si": 8, "O_O_bonds": 0}, "structure_from_the_learned_potentials": {"cell_angstrom": [10.5, 10.5, 29.0], "elements": "O O Si O O O O O O Si Si Si Si O O Si O Si O O O Si Si O O Si O O Si O O O O Si O Si Si O O Si O O O O O O O O Si O O O Si O O O O Si Si Si Si O Si Si O O O O O Si O O Hf O O Hf O Hf Hf O O O Hf Hf O O Hf O Hf O Hf O O O Hf O Hf O O O O O Hf O O O O O O O O O O O O O O O O Hf O O Hf Hf O O O Hf O O Hf Hf O O O Hf O O Hf Hf O Hf Hf Hf O Hg Lu O Hg O Lu O Hg O O Hg O Lu Lu O O O", "tags": "110010010100100011101110111010101001111001101001011001010110000100111010212121212121211122222212111112212222111211112111111211222211222212212122111111111111111111", "positions_angstrom": [[9.709, 1.258, 13.006], [4.304, 8.538, 9.904], [0.344, 5.976, 6.214], [9.718, 9.804, 5.403], [3.453, 2.696, 12.374], [4.152, 6.838, 7.901], [7.251, 0.693, 5.287], [0.47, 3.66, 12.548], [0.529, 8.757, 7.522], [5.867, 0.328, 11.024], [0.458, 9.596, 8.894], [3.5, 6.407, 6.474], [5.372, 5.788, 11.91], [6.832, 5.11, 6.764], [0.654, 3.058, 7.946], [5.507, 4.121, 6.633], [6.752, 10.329, 9.773], [0.376, 5.123, 13.28], [7.454, 5.184, 9.098], [6.113, 8.684, 7.907], [2.302, 2.332, 9.874], [6.062, 4.3, 9.432], [8.09, 6.429, 13.284], [4.323, 5.068, 6.018], [9.507, 5.886, 12.75], [1.542, 9.617, 11.676], [3.915, 3.416, 14.932], [5.189, 3.599, 8.141], [0.814, 2.089, 9.243], [5.562, 2.706, 5.761], [6.944, 5.792, 12.316], [8.28, 10.356, 7.491], [6.995, 1.072, 11.928], [6.818, 10.139, 8.174], [4.544, 0.043, 5.371], [3.079, 1.707, 11.158], [4.421, 3.464, 13.412], [5.374, 9.65, 11.997], [9.46, 9.145, 9.386], [5.759, 1.071, 5.924], [3.595, 9.379, 7.522], [4.839, 7.246, 12.146], [6.44, 3.11, 10.474], [9.48, 6.137, 7.144], [0.323, 4.971, 14.868], [8.721, 3.647, 7.495], [3.735, 7.748, 5.512], [1.479, 9.235, 10.091], [0.486, 8.895, 5.888], [10.244, 2.23, 10.474], [7.891, 6.094, 14.845], [1.92, 6.02, 6.692], [4.563, 8.34, 8.326], [8.443, 3.288, 12.136], [1.916, 9.595, 5.443], [5.171, 5.298, 10.375], [0.292, 7.362, 5.318], [4.275, 8.566, 11.516], [6.975, 2.7, 11.954], [8.717, 0.44, 6.019], [3.476, 9.358, 5.893], [0.119, 4.393, 5.736], [10.071, 3.192, 6.73], [9.9, 2.558, 12.046], [9.642, 1.796, 6.018], [0.574, 0.648, 8.518], [2.83, 8.776, 12.193], [4.495, 1.098, 10.615], [5.979, 3.001, 13.201], [8.234, 5.179, 7.632], [1.628, 6.086, 12.869], [5.866, 0.78, 7.52], [6.732, 5.902, 22.186], [8.101, 5.111, 17.978], [4.983, 7.015, 21.895], [8.614, 6.94, 19.079], [6.73, 4.529, 23.658], [5.065, 5.128, 19.353], [1.484, 3.238, 23.286], [9.546, 7.001, 17.197], [3.234, 4.529, 23.657], [6.954, 5.759, 20.098], [8.483, 8.488, 23.282], [3.093, 3.935, 16.718], [1.486, 9.743, 21.699], [10.223, 0.544, 20.047], [8.225, 3.921, 19.554], [5.94, 1.583, 16.838], [3.232, 5.902, 22.184], [3.232, 9.779, 23.658], [10.233, 0.655, 22.182], [10.233, 4.531, 23.659], [3.233, 2.088, 23.713], [6.733, 7.338, 23.711], [1.756, 10.308, 19.581], [1.484, 4.493, 21.702], [10.39, 8.82, 17.035], [1.829, 5.254, 17.462], [6.275, 3.398, 19.412], [7.357, 10.49, 15.019], [5.026, 7.168, 18.95], [8.481, 4.493, 21.703], [8.483, 3.238, 23.286], [2.918, 8.696, 19.132], [10.233, 2.09, 23.71], [3.232, 7.338, 23.708], [4.983, 1.767, 21.896], [10.233, 7.341, 23.71], [1.511, 2.584, 16.604], [3.25, 5.566, 20.078], [9.922, 5.818, 20.069], [8.481, 9.743, 21.698], [10.041, 9.554, 15.201], [9.834, 8.635, 19.113], [6.529, 0.389, 20.066], [8.375, 1.882, 18.707], [8.482, 7.018, 21.894], [10.225, 3.7, 18.692], [1.013, 10.435, 17.695], [7.86, 1.359, 16.537], [5.012, 10.038, 17.93], [7.209, 8.503, 19.376], [10.474, 1.786, 18.059], [6.732, 0.652, 22.185], [8.792, 10.314, 17.441], [3.556, 0.524, 20.084], [10.232, 9.781, 23.652], [1.484, 8.488, 23.282], [4.982, 9.74, 21.701], [1.484, 1.77, 21.895], [8.411, 10.192, 19.506], [5.411, 9.94, 15.935], [4.984, 4.491, 21.7], [6.734, 2.088, 23.712], [6.733, 9.779, 23.657], [4.983, 8.486, 23.284], [0.209, 9.304, 12.509], [8.482, 1.769, 21.894], [3.232, 0.652, 22.186], [9.056, 10.009, 13.677], [1.482, 7.018, 21.893], [5.106, 9.033, 19.636], [10.232, 5.903, 22.186], [4.984, 3.237, 23.284], [2.012, 0.668, 11.805], [2.483, 1.078, 15.639], [1.687, 4.12, 19.558], [4.62, 5.367, 17.171], [8.804, 8.39, 11.049], [3.901, 10.449, 14.865], [5.132, 1.674, 18.895], [9.311, 2.641, 16.345], [1.775, 7.302, 14.476], [1.715, 8.134, 16.332], [3.744, 3.392, 18.522], [6.205, 5.961, 15.962], [4.92, 8.053, 16.076], [9.976, 4.866, 16.746], [3.373, 7.326, 17.516], [4.474, 5.007, 12.981], [8.134, 8.1, 13.0], [1.59, 1.966, 19.215]]}, "structure_after_r2SCAN": {"cell_angstrom": [10.5, 10.5, 29.0], "elements": "O O Si O O O O O O Si Si Si Si O O Si O Si O O O Si Si O O Si O O Si O O O O Si O Si Si O O Si O O O O O O O O Si O O O Si O O O O Si Si Si Si O Si Si O O O O O Si O O Hf O O Hf O Hf Hf O O O Hf Hf O O Hf O Hf O Hf O O O Hf O Hf O O O O O Hf O O O O O O O O O O O O O O O O Hf O O Hf Hf O O O Hf O O Hf Hf O O O Hf O O Hf Hf O Hf Hf Hf O Hg Lu O Hg O Lu O Hg O O Hg O Lu Lu O O O", "tags": "110010010100100011101110111010101001111001101001011001010110000100111010212121212121211122222212111112212222111211112111111211222211222212212122111111111111111111", "positions_angstrom": [[9.925, 1.149, 13.047], [4.361, 8.546, 9.894], [0.344, 5.976, 6.214], [9.718, 9.804, 5.403], [3.538, 2.808, 12.268], [4.152, 6.838, 7.901], [7.251, 0.693, 5.287], [0.673, 3.536, 12.494], [0.529, 8.757, 7.522], [5.947, 0.374, 11.004], [0.458, 9.596, 8.894], [3.5, 6.407, 6.474], [5.602, 5.773, 11.943], [6.832, 5.11, 6.764], [0.654, 3.058, 7.946], [5.507, 4.121, 6.633], [6.796, 10.304, 9.764], [0.622, 5.014, 13.187], [7.468, 5.242, 9.082], [6.113, 8.684, 7.907], [2.351, 2.308, 9.833], [6.142, 4.256, 9.413], [8.388, 6.338, 13.22], [4.323, 5.068, 6.018], [9.78, 5.801, 12.622], [1.742, 9.541, 11.593], [4.213, 3.291, 14.829], [5.189, 3.599, 8.141], [0.852, 2.074, 9.232], [5.562, 2.706, 5.761], [7.184, 5.724, 12.304], [8.28, 10.356, 7.491], [7.121, 1.059, 11.882], [6.818, 10.139, 8.174], [4.544, 0.043, 5.371], [3.201, 1.743, 11.098], [4.568, 3.517, 13.293], [5.37, 9.75, 11.985], [9.472, 9.172, 9.395], [5.759, 1.071, 5.924], [3.595, 9.379, 7.522], [5.23, 7.3, 12.038], [6.748, 3.042, 10.302], [9.48, 6.137, 7.144], [0.573, 4.865, 14.773], [8.721, 3.647, 7.495], [3.735, 7.748, 5.512], [1.564, 9.218, 10.007], [0.486, 8.895, 5.888], [10.318, 2.128, 10.489], [8.287, 6.042, 14.783], [1.92, 6.02, 6.692], [4.563, 8.34, 8.326], [8.624, 3.205, 12.184], [1.916, 9.595, 5.443], [5.283, 5.144, 10.476], [0.292, 7.362, 5.318], [4.432, 8.539, 11.499], [7.169, 2.676, 11.831], [8.717, 0.44, 6.019], [3.476, 9.358, 5.893], [0.119, 4.393, 5.736], [10.071, 3.192, 6.73], [10.062, 2.445, 12.08], [9.642, 1.796, 6.018], [0.574, 0.648, 8.518], [2.957, 8.605, 12.13], [4.644, 1.226, 10.541], [6.097, 3.089, 12.955], [8.234, 5.179, 7.632], [1.905, 5.926, 12.779], [5.866, 0.78, 7.52], [7.442, 5.635, 22.14], [8.806, 4.834, 17.951], [5.694, 6.749, 21.849], [9.306, 6.677, 19.035], [7.441, 4.262, 23.612], [5.745, 4.878, 19.335], [2.195, 2.972, 23.24], [10.198, 6.748, 17.145], [3.944, 4.263, 23.611], [7.662, 5.506, 20.06], [9.194, 8.222, 23.236], [3.715, 3.623, 16.742], [2.196, 9.477, 21.653], [10.912, 0.284, 19.995], [8.909, 3.666, 19.541], [6.503, 1.503, 16.827], [3.942, 5.635, 22.137], [3.943, 9.512, 23.612], [10.944, 0.389, 22.136], [10.943, 4.265, 23.613], [3.944, 1.822, 23.667], [7.444, 7.072, 23.665], [2.454, 10.044, 19.527], [2.195, 4.226, 21.656], [11.018, 8.573, 16.969], [2.452, 4.953, 17.424], [6.952, 3.162, 19.386], [7.898, 10.247, 15.135], [5.73, 6.893, 18.871], [9.192, 4.227, 21.657], [9.194, 2.971, 23.24], [3.65, 8.454, 19.068], [10.944, 1.824, 23.664], [3.943, 7.071, 23.662], [5.694, 1.5, 21.849], [10.944, 7.074, 23.664], [2.07, 2.337, 16.577], [3.922, 5.324, 20.025], [10.628, 5.56, 20.016], [9.192, 9.476, 21.652], [10.624, 9.302, 15.141], [10.517, 8.373, 19.066], [7.232, 0.129, 20.042], [8.992, 1.63, 18.686], [9.193, 6.751, 21.848], [10.89, 3.363, 18.736], [1.713, 10.129, 17.638], [8.43, 1.196, 16.635], [5.784, 9.829, 17.917], [7.902, 8.242, 19.319], [11.121, 1.469, 18.018], [7.443, 0.386, 22.139], [9.543, 10.148, 17.431], [4.255, 0.254, 20.049], [10.943, 9.515, 23.606], [2.195, 8.222, 23.236], [5.693, 9.473, 21.655], [2.195, 1.503, 21.849], [9.098, 9.919, 19.48], [5.981, 9.684, 15.929], [5.694, 4.224, 21.654], [7.444, 1.822, 23.665], [7.444, 9.513, 23.611], [5.694, 8.219, 23.238], [0.41, 9.222, 12.399], [9.193, 1.502, 21.848], [3.943, 0.386, 22.14], [9.47, 9.835, 13.757], [2.193, 6.752, 21.847], [5.811, 8.757, 19.587], [10.942, 5.637, 22.14], [5.694, 2.971, 23.238], [2.288, 0.572, 11.761], [3.068, 0.836, 15.624], [2.368, 3.797, 19.547], [5.224, 5.053, 17.147], [8.88, 8.432, 11.072], [4.486, 10.235, 14.844], [5.801, 1.432, 18.913], [9.891, 2.424, 16.331], [2.248, 6.992, 14.455], [2.333, 7.824, 16.3], [4.385, 3.124, 18.566], [6.726, 5.666, 15.933], [5.454, 7.825, 16.071], [10.669, 4.584, 16.766], [3.977, 7.013, 17.511], [4.649, 5.114, 13.062], [8.402, 8.02, 13.02], [2.284, 1.642, 19.136]]}, "run_times": ["melt and quench of 2 cells with the learned potential PET-MAD, 64 runs (162 atoms): 2,402 to 5,779 s each on 4 vCPUs (AMD EPYC, Intel Xeon).", "r²SCAN relaxation, 122 runs (162 atoms): 155 to 1,559 s each on 16 vCPUs (AMD EPYC, Intel Xeon).", "HSE06 single point, 3 runs (162 atoms): 502 to 911 s each on 16 vCPUs (AMD EPYC, Intel Xeon)."]}